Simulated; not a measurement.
{"formula": "TlCdClF2", "space_group": "P4mm", "property": "spin–orbit splittings at the band edges", "method": {"name": "r²SCAN with spin–orbit coupling", "program": "dft", "known_error": "In our tests on 11 semiconductors with no atom heavier than tellurium, r²SCAN's split-off energies were typically 5% under the measured ones (in Carrier and Wei, arXiv:cond-mat/0403409), while its gaps are usually too narrow, and its spin splittings have had only one test against measurement (Sakano et al., arXiv:1205.3005)."}, "notes": ["The bands, and so the gap, were made self-consistent with spin–orbit coupling, with no atom moved.", "The remaining notes are on the crystal's structure and ground state.", "Without spin–orbit coupling, the gap in r²SCAN+rVV10 of a halide of Tl or Pb is typically about 10% too narrow."], "caution": "The crystal's structure or ground state is in some doubt; see the notes after the results.", "structure": {"cell": {"a": 4.414, "c": 5.308}, "sites": [["Tl", "1a", 0, 0, 0], ["Cd", "1b", 0.5, 0.5, 0.3839], ["Cl", "1b", 0.5, 0.5, 0.8614], ["F", "2c", 0.5, 0, 0.3306]], "relaxed_in": "r²SCAN+rVV10", "starting_structure": "a calculated one, made by putting other elements into a structure from the Materials Project or the Crystallography Open Database and relaxing it with the learned potential PET-OMat"}, "values": {"r²SCAN_gap_without_the_coupling_eV": 2.99, "r²SCAN_gap_with_the_coupling_eV": 2.97, "valence_top_at": "X", "conduction_bottom_at": "Γ", "valence_spin_splitting_meV": 0, "valence_spin_splitting_coefficient_α_eV_Å": "under 0.05", "conduction_spin_splitting_meV": 0, "conduction_spin_splitting_coefficient_α_eV_Å": 0.06}, "ground_state": {"method": "r²SCAN+rVV10", "program": "dft", "energy_above_hull_meV_per_atom": 62, "magnetic_order": "none"}, "notes_on_the_results": {"notes": ["Without the coupling, neither edge is a threefold level that lies clear of the other bands, so no split-off energy is given.", "Spins at the valence edge: the band's two branches lie within 1 meV of each other. Near X they have no splitting that is linear in k, or one with a coefficient under 0.05 eV Å. The fit gives about 0.010, which is too small to be resolved here.", "Spins at the conduction edge: the band's two branches lie within 1 meV of each other. Near Γ they part by 2αk, with a linear coefficient α of 0.06 eV Å across [0 0 1] and next to nothing along it. The spins circle round the point at right angles to k, in Rashba's pattern. Their component along any one axis makes up at most 50% of their squared length, with each direction of k weighted by its splitting squared. Rashba's pattern makes up 100% of the spins' squared length, with the same weights.", "The remaining notes are on the crystal's structure and ground state.", "The crystal's relaxation began in space group Cm with 5 atoms in the primitive cell, and ended within 0.03 Å of the higher symmetry of space group P4mm.", "The crystal's strongest bonds, judged by their lengths, formed layers before its relaxation, and now form a three-dimensional network."]}, "run_times": {"this_property": ["r²SCAN single point, 2 runs (5 atoms): 8 s (360 k-points) and 9 s (96 k-points) on 4 vCPUs.", "r²SCAN single point with band energies, 2 runs (5 atoms, 96 k-points): 4 s (bands at 28 k-points) and 8 s (bands at 161 k-points) on 4 vCPUs (AMD EPYC).", "r²SCAN+SOC single point with band energies (5 atoms, 96 k-points, with a search for the band edges over many further k-points): 9 s on 16 vCPUs (AMD EPYC).", "Together these used 4.3 vCPU-minutes."]}}